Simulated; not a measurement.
{"formula": "Ca2AgZn3Sn4", "space_group": "P-4m2", "property": "plasma frequency and Fermi velocity", "method": {"name": "r²SCAN", "program": "The DFT code and BoltzTraP2 26.3.1", "known_error": "In our tests on 28 metals, its plasma frequencies missed the measured ones by 13% in the median and were mostly too high, most of all in the magnets Fe and FeSn, at 1.7 and 2.6 times the measured."}, "notes": ["BoltzTraP2 interpolated the bands from 3759 irreducible k-points. The sums over the Fermi surface are at 300 K, without spin–orbit coupling. The plasma frequency is Drude's, unscreened. All electrons are taken to have one mean free path λ, which isn't calculated. Correlations that make electrons heavier are left out.", "The remaining notes are on the crystal's structure and ground state.", "r²SCAN puts grey tin, the reference for Sn, about 0.1 eV per atom too far below white tin, the metal (against the real difference in Mehl et al., arXiv:2010.07168). So a metal's formation energy can be about 0.1 eV too high for each Sn atom, as our fit to measured intermetallics also finds, with a wide scatter. That changes its energy above the hull only where elemental Sn is a competing phase."], "values": {"plasma_frequency_eV": 4.46, "rms_fermi_velocity_1e5_m_per_s": 8.64, "resistivity_times_mean_free_path_1e-16_ohm_m2": 23.1, "lowest_plasma_frequency_eV": 2.45, "highest_plasma_frequency_eV": 5.17, "resistivity_times_mean_free_path_along_best_axis_1e-16_ohm_m2": 17.6, "resistivity_times_mean_free_path_along_worst_axis_1e-16_ohm_m2": 61.4}, "structure": {"cell": {"a": 4.513, "c": 11.572}, "sites": [["Ca", "2g", 0, 0.5, 0.2364], ["Ag", "1a", 0, 0, 0], ["Zn", "1b", 0.5, 0.5, 0], ["Zn", "2g", 0, 0.5, 0.6409], ["Sn", "1c", 0.5, 0.5, 0.5], ["Sn", "1d", 0, 0, 0.5], ["Sn", "2g", 0, 0.5, 0.8623]], "relaxed_in": "r²SCAN", "starting_structure": "a calculated one from the Alexandria database"}, "ground_state": {"method": "r²SCAN", "program": "dft", "energy_above_hull_meV_per_atom": 50, "magnetic_order": "none"}, "notes_on_the_results": {"notes": ["The plasma frequency is 5.17 eV in the ab plane and 2.45 along c, with a root mean square of 4.46. On their own k-mesh, these sums have 0.24 states per eV and atom at the Fermi level.", "The resistivity times λ is 17.6 × 10⁻¹⁶ Ω m² in the ab plane and 61.4 along c, with a harmonic mean of 23.1."]}, "run_times": {"this_property": ["r²SCAN single point with band energies (10 atoms, 196 k-points, bands at 42 k-points): 27 s on 4 vCPUs (AMD EPYC).", "r²SCAN single point with band energies, 11 runs (10 atoms, 196 k-points): from 18 s (bands at 98 k-points) to 83 s (bands at 1,880 k-points) on 16 vCPUs (AMD EPYC), summing to 7.6 min.", "BoltzTraP2, band interpolation and Boltzmann transport, 5 runs (10 atoms, 6 bands): from 4 s (42 irreducible k-points) to 19 s (1,386 irreducible k-points) on 4 vCPUs (AMD EPYC), summing to 47 s.", "BoltzTraP2, band interpolation and Boltzmann transport (10 atoms, 6 bands, 3,759 irreducible k-points): 62 s on 32 vCPUs (AMD EPYC).", "Together these used 2.7 vCPU-hours."]}}